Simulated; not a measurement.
{"formula": "Ca2V2O7", "space_group": "P-1", "property": "core-level shift in X-ray photoemission", "of": {"line": "V 2p", "reference": "vanadium, in space group 229"}, "method": {"name": "r²SCAN without spin–orbit coupling, with a core electron taken out of one atom in a supercell of 88 atoms, and the valence electrons relaxed (ΔSCF). Our own script subtracts the reference crystal's result", "program": "VASP 6.6.1, with our DFT code and pydefect 0.10.1 for a charged supercell's images", "known_error": "In our tests on 16 lines of oxides with a gap, 11 shifts were 0.4 to 1.5 eV above the measured ones, by 1.1 on average, and the others, which were Ti's and those of the narrow-gap Bi₂O₂Se, were up to 0.8 below them."}, "notes": ["The hole leaves the supercell charged. The screening part includes a correction of +0.52 eV for its periodic images, with the electrons' permittivity of 3.4 to 4.2 that our DFT code gives in r²SCAN.", "Counted from the valence band's top, as the known error's measurements of such crystals are too, a shift tells as much of that top as of the atom's charge. Counted from the Fermi level, as most spectra are, the line would lie higher by up to that top's real distance from the conduction band. The top is r²SCAN's, whose error differs between kinds of state, so a small shift between two crystals with unlike tops may be the functional's.", "The sites of V are numbered as the structure lists them, and a value without a site is the mean over its atoms.", "A positive shift is a higher binding energy than the reference's. The initial-state part is from the level's depth in the ground state, and the screening part is positive where the hole is screened less well than in the reference. Satellites, vibrations and surfaces are left out.", "The level's depth is from the crystal's own cell, and the screening part from two runs of the supercell with the same settings, with the hole and without. There the hole's atom is a species of its own, and the others may have softer PAW files.", "The reference was calculated at its measured structure.", "The remaining notes are on the crystal's structure and ground state.", "In our tests on thirteen oxides of pentavalent V, the gap in r²SCAN was from 13% narrower than the measured one to 30% wider, and more often wider."], "structure": {"cell": {"a": 6.662, "b": 6.943, "c": 7.023, "alpha": 85.81, "beta": 63.82, "gamma": 82.68}, "sites": [["Ca", "2i", 0.2361, 0.4482, 0.2375], ["Ca", "2i", 0.244, 0.841, 0.8292], ["V", "2i", 0.2246, 0.9493, 0.3447], ["V", "2i", 0.3021, 0.3334, 0.7338], ["O", "2i", 0.0384, 0.9044, 0.6299], ["O", "2i", 0.1403, 0.1807, 0.9213], ["O", "2i", 0.1555, 0.4464, 0.6037], ["O", "2i", 0.2546, 0.7862, 0.1711], ["O", "2i", 0.3643, 0.5061, 0.8604], ["O", "2i", 0.3885, 0.1295, 0.238], ["O", "2i", 0.4524, 0.8, 0.4364]], "relaxed_in": "r²SCAN", "starting_structure": "a calculated one from the Materials Project"}, "values": {"binding_energy_from_the_valence_band_top_eV": 514.38, "binding_energy_shift_eV": 2.28, "initial_state_part_eV": 0.2, "screening_part_eV": 2.08, "binding_energy_from_the_valence_band_top_by_site_eV": {"V1": 514.56, "V2": 514.21}, "binding_energy_shift_by_site_eV": {"V1": 2.46, "V2": 2.11}, "initial_state_part_by_site_eV": {"V1": 0.47, "V2": -0.07}, "screening_part_by_site_eV": {"V1": 1.99, "V2": 2.18}, "counted_from": "the valence band's top", "reference_counted_from": "the Fermi level"}, "ground_state": {"method": "r²SCAN", "program": "our DFT code", "energy_above_hull_meV_per_atom": 0, "magnetic_order": "none"}, "run_times": {"this_property": ["Our DFT code, r²SCAN DFPT permittivity and Born charges with their ground state (22 atoms, 36 k-points, further k-points of its own for the field's response): 14 s on 16 vCPUs (AMD EPYC).", "pydefect, image-charge correction: 1 s on 4 vCPUs (Intel Xeon).", "Its runs, timed or not, include those on its reference."]}}